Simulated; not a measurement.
{"material": "amorphous Ge₁₂As₇S₈₁", "nominal_atomic_percent": {"As": 7.0, "Ge": 12.0, "S": 81.0}, "how_its_cells_were_made": "A learned potential (a NEP) cooled 6 melts of about 100 atoms (starting temperature 1200 K) at 0.7 K/ps, under 0.3 GPa, and another, PET-MAD, annealed them. VASP, in r²SCAN+rVV10 without spin, then relaxed each glass's atoms and volume at 0 K. The melts were cooled under a load, which was chosen to bring six trial glasses near their measured densities. So fast a quench leaves more disorder than a real glass has, and the composition may really crystallise or unmix.", "cell": "Number 1 of 6. One cell's values scatter about the glass's.", "atoms_in_the_cell": {"As": 6, "Ge": 12, "S": 79}, "structure": {"method": "A learned potential's quench, last relaxed in r²SCAN+rVV10 by our DFT code.", "cubic_cell_side_angstrom": 13.784, "positions_angstrom": {"As": [[6.61, 8.27, 12.64], [1.01, 1.93, 9.79], [0.11, 11.39, 7.31], [10.48, 9.98, 2.05], [7.13, 3.42, 6.01], [9.66, 3.28, 9.35]], "Ge": [[7.14, 9.98, 9.62], [12.11, 7.12, 3.2], [0.95, 7.88, 5.33], [13.3, 7.36, 8.46], [5.84, 1.5, 8.4], [9.76, 13.57, 3.74], [3.62, 2.82, 6.18], [0.98, 4.72, 6.46], [8.4, 1.84, 12.14], [7.64, 13.73, 0.82], [6.88, 12.11, 7.57], [11.36, 3.72, 2.38]], "S": [[2.26, 0.71, 1.45], [2.61, 7.22, 10.49], [3.96, 0.95, 7.35], [3.03, 9.31, 10.08], [12.96, 13.25, 6.32], [5.8, 6.97, 2.64], [8.52, 7.11, 13.18], [7.62, 10.1, 11.8], [5.81, 12.82, 13.64], [5.21, 3.49, 4.77], [3.13, 3.51, 13.56], [2.86, 7.17, 12.51], [0.35, 2.68, 5.82], [11.56, 3.07, 10.64], [2.19, 9.05, 13.05], [10.88, 4.92, 0.55], [3.02, 3.75, 11.48], [1.06, 3.91, 10.89], [9.66, 5.27, 6.61], [9.67, 5.45, 8.66], [11.06, 9.56, 13.64], [2.25, 12.52, 0.95], [7.67, 13.22, 2.98], [9.99, 12.0, 5.36], [11.35, 13.38, 2.15], [10.06, 7.91, 2.83], [5.22, 11.14, 0.82], [13.62, 7.36, 1.54], [1.56, 5.88, 4.64], [12.85, 0.69, 3.02], [1.46, 11.04, 4.37], [1.42, 0.53, 11.66], [12.59, 8.36, 5.03], [7.57, 0.44, 7.47], [9.39, 12.93, 13.41], [7.06, 7.81, 9.19], [11.35, 8.45, 8.03], [5.89, 7.21, 10.76], [7.37, 8.94, 4.82], [7.28, 5.61, 2.15], [3.74, 11.69, 2.15], [10.98, 13.13, 6.8], [2.06, 11.77, 6.2], [12.75, 10.16, 2.33], [5.86, 11.69, 5.62], [7.34, 2.1, 0.3], [11.89, 5.08, 4.07], [1.11, 12.33, 9.12], [13.05, 2.34, 1.82], [12.57, 1.71, 9.42], [2.89, 4.4, 7.59], [11.37, 7.3, 11.0], [3.81, 1.7, 0.4], [10.33, 0.88, 12.71], [8.46, 3.84, 11.19], [7.4, 5.53, 0.1], [0.29, 5.41, 1.09], [13.43, 7.36, 10.71], [5.74, 9.65, 5.84], [13.49, 0.07, 12.57], [7.41, 0.21, 10.94], [9.43, 2.77, 3.02], [12.73, 4.82, 13.41], [1.37, 8.21, 7.53], [6.33, 3.64, 8.13], [9.98, 1.78, 4.76], [3.66, 9.98, 11.87], [0.32, 11.23, 10.69], [10.85, 8.99, 9.99], [8.6, 10.79, 8.14], [7.75, 5.6, 5.89], [2.33, 9.19, 4.16], [12.98, 5.29, 7.65], [6.73, 8.79, 2.86], [5.57, 1.02, 10.56], [12.7, 10.8, 0.29], [5.48, 11.43, 9.17], [2.03, 2.34, 4.67], [12.55, 12.33, 11.35]]}}, "density": {"method": "The volume that VASP's r²SCAN+rVV10 gave after the learned potential's quench.", "known_error": "It was about 4% under the measured density in 32 chalcogenide glasses and films.", "g_per_cm3": 2.44}, "thermal_conductivity": {"method": "Calculated by the harmonic theory of Allen and Feldman, in r²SCAN+rVV10 without spin, by our plane-wave PAW DFT code. That relaxed the cell's atoms again at its volume, to 0.003 eV/Å, and found its force constants by perturbation theory, at 300 eV and Γ. They were interpolated to 4×4×4 wavevectors, with the long-ranged forces of the Born charges. A mode's diffusivity sums its couplings to the others by the heat flux, and we gave that sum's delta function a Gaussian's standard deviation of 0.64 meV, which is four spacings of the lower half of the modes. The modes have Bose–Einstein statistics, and the structure is frozen at every temperature. Anharmonicity, the long free paths of sound waves, any electrons' heat and a film's interfaces are left out.", "known_error": "It usually reads low, and it failed its check on changes. For about 35 chalcogenide glasses and films at room temperature, it gave a median of about 0.75 of the measured value, and 0.6 to 1.15 for eight in ten. Most bulk selenides read about 0.7, as did Ge₂Sb₂Te₅, the best-measured film, while one laboratory's films and two Te-rich glasses mostly read high. It followed the changes among bulk Ge–Ga–Se glasses, but among like tellurides it did worse than assuming none. Other temperatures are unchecked, and many such glasses soften or crystallise below 600 K.", "at_300_k_w_per_m_k": 0.167, "along_x_y_and_z_at_300_k_w_per_m_k": [0.147, 0.169, 0.184], "by_temperature_w_per_m_k": {"100 K": 0.142, "150 K": 0.155, "200 K": 0.161, "250 K": 0.164, "300 K": 0.167, "400 K": 0.169, "500 K": 0.17, "600 K": 0.171}}, "dielectric_response": {"method": "Perturbation theory in r²SCAN+rVV10 by our DFT code, on one shifted k-point, with the ions' part from the harmonic modes at Γ. One soft mode can dominate that part in a cell.", "known_error": "These weren't checked against measurements, and defect levels in a quenched cell's gap can inflate them. In 99 chalcogenide cells the electronic constant was a median 6% above that of a method in VASP, and the static one 9%.", "electronic_dielectric_constant": 4.67, "static_dielectric_constant": 5.67, "mean_born_charges_e": {"As": 1.56, "Ge": 2.47, "S": -0.49}}, "run_times": ["r²SCAN+rVV10 relaxation, perturbation theory with a field and Allen–Feldman sums in our DFT code (97 atoms): 422 s on 16 vCPUs (AMD EPYC)."]}